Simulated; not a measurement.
{"material": "amorphous In₈₈Sn₁₂ oxide", "family": "amorphous oxide semiconductors", "design": {"base": "In", "second": "Sn", "second_percent": 12, "third": null, "third_percent": 0, "fourth": null, "fourth_percent": 0}, "nominal_atomic_percent": {"In": 34.38, "O": 60.94, "Sn": 4.69}, "method": "One cell of this glass, which learned potentials quenched from the melt and DFT then relaxed. One cell's values scatter about the glass's. Springs kept the hot anions from pairing. So fast a quench leaves more disorder than a real glass has, and the composition may really crystallise or unmix. VASP then calculated the cells in r²SCAN+rVV10 at one k-point, without spin. A cell counts as relaxed if no force is over 0.15 eV/Å. A learned potential proposes how the ions follow a strain or a field, and directions in which it slides are pinned. That can leave one cell's modulus a fifth too high. The moduli are Voigt's averages, an upper bound. Neighbours are counted within 1.32 times the cation's usual distance to its three nearest anions, and their means are over the cations. The mean bond length averages each kind of bond's median. The formation energy is from the elements' crystals and molecules, whose runs had their own cutoff and k-meshes, with no correction. The electrons' responses are plain r²SCAN's. ε∞ is from our DFT code, by perturbation theory on a 3×3×3 mesh, with the cells as VASP had relaxed them. The ions' part of κ is VASP's, with Born charges from a finite field at one k-point. The spectrum is VASP's, of independent electrons on a 3×3×3 mesh, with the empty bands raised by HSE06's shift. Tauc's line is fitted where α is 30,000 to 200,000 per cm, and no gap is given where it ends well below the cells' lowest transitions. The index is at 633 nm, from our DFT code's ε∞, with that spectrum's dispersion.", "check_against_measurements": {"summary": "Against measurements on dense films and bulk glasses of oxides and oxynitrides, this method's mean error, and its root-mean-square error in a change, were: density 1% low and 5% (45 cases); Young's modulus 18% low and 21% (29 cases); index 1% high and 3% (34 cases); dielectric constant κ 3% low and 37% (76 cases); Tauc gap 13% low and 23% (31 cases, and 1 with no value). Over amorphous materials of all sorts, they were 1% high and 2% for 50 bond lengths, and 1% high and 13% for 53 coordination numbers. No formation energy or thermal conductivity was compared. Those cases had ε∞ from VASP's finite field at one k-point, so the index and κ with our DFT code's ε∞ haven't been compared with measurements.", "properties": {"density": {"bar": "met", "least_change_taken_as_resolved": "12%"}, "Young's modulus": {"bar": "missed, with an error in a change of 21% (23% among films), against a bar of 11% and 64% for predicting no change", "least_change_taken_as_resolved": "26%"}, "refractive index": {"bar": "missed, with an error in a change of 4.1% among films, against a bar of 3.5% and 19% for predicting no change", "least_change_taken_as_resolved": "7%"}, "dielectric constant κ": {"bar": "missed, with an error in a change of 37% (45% among films), against a bar of 15% and 90% for predicting no change", "least_change_taken_as_resolved": "57%"}, "mean bond length": {"bar": "missed, with an error in a change of 2.7% among films, against a bar of 2% and 22% for predicting no change", "least_change_taken_as_resolved": "4%"}, "mean coordination number": {"bar": "missed, with an error in a change of 13% (15% among films), against a bar of 10% and 69% for predicting no change", "least_change_taken_as_resolved": "17%"}}}, "atoms_in_the_cell": {"In": 34, "O": 61, "Sn": 5}, "density_g_per_cm3": 6.844, "youngs_modulus_gpa": 116.181, "mean_coordination": 5.641, "mean_bond_length_angstrom": 2.152, "formation_energy_ev_per_atom": -1.785, "static_dielectric_constant": 15.395, "refractive_index": 2.205, "bulk_modulus_gpa": 104.089, "shear_modulus_gpa": 44.21, "electronic_dielectric_constant": 4.525, "hse06_gap_between_levels_at_gamma_ev": 1.79, "failures": [], "structure_from_the_learned_potential": {"cubic_cell_side_angstrom": 11.011, "positions_angstrom": {"In": [[8.867, 10.44, 9.038], [4.279, 9.159, 10.115], [3.084, 0.935, 5.042], [2.157, 6.604, 1.936], [8.301, 6.435, 9.245], [2.757, 3.286, 7.474], [6.68, 0.87, 3.953], [4.902, 6.83, 4.528], [10.15, 7.456, 3.213], [7.467, 4.721, 2.667], [6.746, 0.721, 0.347], [0.113, 2.27, 10.141], [3.587, 1.431, 10.417], [7.902, 5.609, 5.803], [0.91, 2.109, 2.523], [7.943, 8.375, 0.42], [0.079, 4.976, 8.105], [1.141, 10.34, 8.118], [5.786, 1.111, 7.987], [9.969, 4.804, 0.722], [7.383, 8.771, 3.999], [10.018, 3.311, 5.087], [2.032, 4.883, 4.735], [4.182, 9.72, 2.39], [6.384, 3.737, 10.783], [5.655, 5.011, 7.991], [1.871, 8.561, 4.807], [0.417, 7.469, 10.166], [9.366, 10.992, 2.289], [6.479, 8.667, 7.486], [10.284, 8.097, 6.516], [2.966, 7.139, 7.6], [8.507, 2.898, 8.216], [5.424, 3.21, 5.4]], "O": [[1.606, 3.547, 9.191], [5.483, 4.71, 1.564], [1.571, 0.711, 9.871], [3.781, 1.666, 8.279], [1.726, 6.222, 9.038], [8.355, 10.423, 0.167], [8.08, 3.979, 4.482], [7.373, 4.597, 9.123], [3.923, 7.614, 2.735], [0.518, 3.783, 3.792], [10.484, 1.197, 3.824], [5.806, 5.252, 5.521], [1.05, 5.539, 0.483], [1.08, 4.27, 6.478], [3.299, 3.056, 5.466], [10.814, 9.556, 9.798], [2.27, 9.091, 9.58], [0.264, 0.221, 1.481], [8.905, 7.334, 5.079], [7.173, 10.634, 7.634], [3.038, 6.86, 5.449], [9.392, 5.706, 2.533], [7.853, 8.543, 9.221], [1.418, 8.471, 6.916], [7.738, 1.213, 2.168], [3.187, 10.541, 0.761], [9.973, 4.085, 9.598], [1.018, 8.29, 1.112], [7.085, 6.606, 7.476], [10.849, 9.218, 4.68], [6.9, 6.591, 0.078], [6.42, 3.052, 7.205], [5.717, 2.792, 3.419], [3.566, 6.513, 0.265], [8.387, 10.623, 4.524], [10.066, 10.038, 7.229], [8.075, 3.856, 0.928], [5.467, 8.737, 0.757], [1.058, 6.856, 3.733], [3.246, 4.921, 3.043], [2.909, 1.757, 3.036], [1.304, 0.439, 6.265], [10.809, 2.896, 1.023], [2.791, 3.159, 0.623], [9.357, 1.79, 6.303], [4.577, 4.272, 9.762], [4.649, 8.119, 8.339], [6.524, 6.792, 3.037], [7.038, 1.96, 9.636], [9.747, 1.317, 8.976], [10.185, 6.897, 8.187], [5.153, 2.055, 0.772], [6.046, 10.138, 3.038], [8.819, 8.837, 2.362], [9.562, 6.865, 10.899], [9.336, 4.467, 6.859], [5.203, 0.0, 9.901], [3.042, 10.06, 4.118], [5.227, 1.005, 5.573], [3.713, 5.165, 7.418], [5.98, 8.38, 5.46]], "Sn": [[2.698, 4.839, 10.389], [1.263, 10.107, 0.208], [10.194, 0.142, 5.513], [4.126, 3.218, 2.209], [5.318, 6.745, 1.285]]}}, "structure_relaxed_by_dft": {"cubic_cell_side_angstrom": 10.992, "positions_angstrom": {"In": [[8.851, 10.424, 9.025], [4.279, 9.128, 10.101], [3.084, 0.933, 5.037], [2.153, 6.6, 1.934], [8.297, 6.411, 9.232], [2.739, 3.267, 7.45], [6.692, 0.887, 3.955], [4.886, 6.818, 4.516], [10.124, 7.441, 3.196], [7.434, 4.677, 2.674], [6.736, 0.718, 0.353], [0.113, 2.269, 10.128], [3.578, 1.427, 10.391], [7.892, 5.599, 5.784], [0.925, 2.106, 2.514], [7.923, 8.365, 0.421], [0.076, 4.967, 8.091], [1.134, 10.328, 8.104], [5.773, 1.1, 7.961], [9.943, 4.788, 0.74], [7.366, 8.76, 3.998], [10.011, 3.31, 5.071], [2.032, 4.886, 4.723], [4.18, 9.726, 2.39], [6.369, 3.735, 10.753], [5.641, 5.012, 7.963], [1.863, 8.548, 4.792], [0.404, 7.45, 10.147], [9.359, 10.98, 2.269], [6.478, 8.645, 7.477], [10.264, 8.085, 6.505], [2.955, 7.123, 7.587], [8.488, 2.887, 8.197], [5.409, 3.21, 5.391]], "O": [[1.601, 3.531, 9.174], [5.463, 4.705, 1.549], [1.569, 0.707, 9.857], [3.762, 1.648, 8.252], [1.722, 6.203, 9.024], [8.356, 10.415, 0.17], [8.057, 3.937, 4.488], [7.354, 4.586, 9.098], [3.911, 7.619, 2.727], [0.536, 3.776, 3.778], [10.472, 1.206, 3.82], [5.795, 5.248, 5.51], [1.046, 5.525, 0.491], [1.069, 4.263, 6.458], [3.288, 3.053, 5.442], [10.795, 9.536, 9.784], [2.271, 9.064, 9.554], [0.284, 0.21, 1.493], [8.879, 7.332, 5.068], [7.164, 10.609, 7.615], [3.027, 6.85, 5.441], [9.355, 5.681, 2.552], [7.844, 8.526, 9.212], [1.414, 8.46, 6.906], [7.733, 1.222, 2.166], [3.188, 10.518, 0.754], [9.948, 4.089, 9.59], [1.012, 8.276, 1.119], [7.082, 6.597, 7.457], [10.827, 9.208, 4.659], [6.88, 6.569, 0.061], [6.403, 3.044, 7.194], [5.72, 2.804, 3.407], [3.566, 6.517, 0.252], [8.368, 10.607, 4.532], [10.044, 10.02, 7.217], [8.053, 3.843, 0.924], [5.489, 8.736, 0.762], [1.045, 6.836, 3.732], [3.26, 4.925, 3.04], [2.925, 1.742, 3.026], [1.306, 0.449, 6.257], [10.777, 2.879, 1.031], [2.772, 3.156, 0.628], [9.35, 1.797, 6.304], [4.556, 4.262, 9.735], [4.65, 8.078, 8.329], [6.511, 6.781, 3.037], [7.027, 1.945, 9.615], [9.735, 1.314, 8.963], [10.172, 6.893, 8.18], [5.137, 2.045, 0.769], [6.039, 10.141, 3.042], [8.795, 8.827, 2.356], [9.54, 6.853, 10.904], [9.322, 4.471, 6.846], [5.196, 10.981, 9.871], [3.034, 10.049, 4.117], [5.222, 1.002, 5.568], [3.694, 5.148, 7.394], [5.954, 8.365, 5.457]], "Sn": [[2.689, 4.832, 10.371], [1.267, 10.085, 0.205], [10.172, 0.146, 5.503], [4.121, 3.214, 2.202], [5.315, 6.74, 1.285]]}}, "run_times": ["r²SCAN response to a field in our DFT code, 4 runs (97 to 100 atoms): 28 to 39 s each on one H100."]}